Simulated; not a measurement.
{"formula": "RbAgTiF6", "space_group": "P312", "property": "band gap", "method": {"name": "HSE06, without phonons or spin–orbit coupling, but for the values that name the coupling", "program": "dft"}, "notes": ["The change that spin–orbit coupling makes to the gap is from HSE06 made self-consistent with it."], "values": {"band_gap_eV": 4.66, "gap_type": "direct", "valence_top_at": "Γ", "conduction_bottom_at": "Γ", "least_direct_gap_eV": 4.66, "band_gap_with_spin_orbit_eV": 4.54, "least_direct_gap_with_spin_orbit_eV": 4.54}, "structure": {"cell": {"a": 5.962, "c": 5.478}, "sites": [["Rb", "1a", 0, 0, 0], ["Ag", "1d", "1/3", "2/3", 0.5], ["Ti", "1f", "2/3", "1/3", 0.5], ["F", "6l", 0.4134, 0.0693, 0.6951]], "relaxed_in": "r²SCAN", "starting_structure": "a calculated one from the Alexandria database"}, "ground_state": {"method": "r²SCAN", "program": "dft", "energy_above_hull_meV_per_atom": 33, "band_gap_eV": 2.99, "magnetic_order": "none"}, "notes_on_the_results": {"notes": ["The valence bands are as high at A, to within 0.01 eV.", "The remaining notes are on the crystal's structure and ground state.", "The crystal's relaxation began in space group C2 with 9 atoms in the primitive cell, and ended within 0.03 Å of the higher symmetry of space group P312."], "on_the_method": {"known_error": "In our tests on ten ionic halides to which it gave 4 to 6 eV, HSE06 was 1.1 to 2.6 eV narrower than the measured band gap."}}, "run_times": {"this_property": ["HSE06 single point with band energies (9 atoms, 64 k-points, bands at 1 k-point): 21 s on 16 vCPUs (Intel Xeon).", "r²SCAN+SOC single point with band energies (9 atoms, 32 k-points, with a search for the band edges over many further k-points): 13 s on 16 vCPUs (Intel Xeon).", "HSE06+SOC single point with band energies (9 atoms, 64 k-points, bands at 1 k-point): 2.3 min on 16 vCPUs (Intel Xeon).", "Together these used 45 vCPU-minutes."]}}